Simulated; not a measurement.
{"formula": "SrIrGe2Si", "space_group": "I4mm", "property": "relaxed structure and formation energy", "method": {"name": "r²SCAN", "program": "dft", "known_error": "On alloys and other crystals with few anions or none in our tests, it missed measured formation enthalpies by 0.05 eV per atom and volumes by 1.5% on average. Its competing phases and elements may have used any of our builds. Put on one zero, their energies agreed within 0.13 meV per atom in nine of ten, but about one magnetic run in fifty ended in another state."}, "notes": ["A learned potential took the relaxation's first steps, and DFT finished it. No distortion of lower symmetry was looked for, except any that an order of spins or orbitals brings, so the crystal may be unstable against one.", "The values with spin–orbit coupling rest on a further run, with no atom moved. All the others leave it out.", "The hull is built from a list of measured and predicted phases of these elements, in the same method. Most of those were relaxed by a learned potential and then loosely by DFT, which in a few left the potential's cell as it was.", "In our tests the cohesive energies of 22 transition metals missed by 0.4 eV per atom on average, and a compound carries its elements' errors in proportion.", "The states at the Fermi level are averaged over about 0.1 eV.", "The formation energy is relative to fcc Sr (ferromagnetic in r²SCAN, unlike the real metal; the moments lower that metal by about 8 meV per Sr atom), fcc Ir, diamond Ge and diamond Si.", "Our list of phases has no other structure of this formula, so none was compared."], "structure": {"cell": {"a": 4.443, "c": 9.923}, "sites": [["Sr", "2a", 0, 0, 0], ["Ir", "2a", 0, 0, 0.3571], ["Ge", "4b", 0, 0.5, 0.2451], ["Si", "2a", 0, 0, 0.59]], "relaxed_in": "r²SCAN", "before_relaxation": {"source": "a calculated one from the Open Quantum Materials Database", "space_group": "I4mm", "cell": {"a": 4.452, "c": 9.998}, "sites": [["Sr", "2a", 0, 0, 0], ["Ir", "2a", 0, 0, 0.3598], ["Ge", "4b", 0, 0.5, 0.2454], ["Si", "2a", 0, 0, 0.5924]]}}, "values": {"formation_energy_eV_per_atom": -0.582, "energy_above_hull_meV_per_atom": 69, "cohesive_energy_eV_per_atom": 4.85, "band_gap_eV": 0.0, "states_at_fermi_level_per_eV_per_atom": 0.33, "unenhanced_sommerfeld_coefficient_mJ_per_K2_per_mol_of_atoms": 0.77, "density_g_per_cm3": 7.68, "volume_Å3_per_atom": 19.59, "magnetic_order": "none", "formation_energy_with_spin_orbit_eV_per_atom": -0.577, "band_gap_with_spin_orbit_eV": 0.0, "states_at_fermi_level_with_spin_orbit_per_eV_per_atom": 0.33, "dimensions_of_bonding": 3, "is_polar": true, "nearest_neighbours_Å": {"Ir–Si": 2.31, "Ir–Ge": 2.48, "Sr–Si": 3.27}, "neighbours": {"Sr": "4 Si at 3.27 Å, 8 Ge (4 at 3.29 and 4 at 3.37 Å) and 5 Ir (4 at 3.45 and 1 at 3.54 Å)", "Ir": "1 Si at 2.31 Å, 4 Ge at 2.48 Å and 5 Sr (4 at 3.45 and 1 at 3.54 Å)", "Ge": "2 Ir at 2.48 Å, 2 Si at 2.70 Å, 4 Ge at 3.14 Å and 4 Sr (2 at 3.29 and 2 at 3.37 Å)", "Si": "1 Ir at 2.31 Å, 4 Ge at 2.70 Å and 4 Sr at 3.27 Å"}, "lowest_mixture_of_other_formulas": [{"formula": "SrIr2Si2", "space_group": "I4/mmm", "share_of_atoms": 0.5, "formation_energy_eV_per_atom": -0.959, "structure_is_by_analogy": true}, {"formula": "SrGe2", "space_group": "P-3m1", "share_of_atoms": 0.3, "formation_energy_eV_per_atom": -0.572, "structure_is_from": "the Materials Project"}, {"formula": "Ge", "share_of_atoms": 0.2}], "energy_above_that_mixture_meV_per_atom": 69}, "notes_on_the_results": {"notes": ["No lower state came from starting with parallel or opposed spins."]}, "run_times": {"relaxation_and_ground_state": ["The learned potential PET-MAD, first guess at the structure, which DFT may not use (5 atoms): 9 s on 4 vCPUs (AMD EPYC).", "r²SCAN single point, 10 runs: from 8 s (5 atoms, 400 k-points, light settings) to 22 s (10 atoms, 216 k-points, spin-polarised, light settings) on 4 vCPUs (AMD EPYC), summing to 2.0 min.", "r²SCAN single point (10 atoms, 256 k-points, spin-polarised, light settings): 14 s on 16 vCPUs (AMD EPYC).", "r²SCAN relaxation, 2 runs (5 atoms, 5 steps): 17 s (400 k-points) and 20 s (864 k-points) on 4 vCPUs (AMD EPYC).", "r²SCAN single point with band energies (5 atoms, 512 k-points, bands at 199 k-points): 21 s on 4 vCPUs (AMD EPYC).", "r²SCAN single point with density of states (5 atoms, 243 k-points, 1,944-point k-mesh for the density of states): 16 s on 4 vCPUs (AMD EPYC).", "r²SCAN+SOC single point with density of states (5 atoms, 243 k-points, 1,944-point k-mesh for the density of states): 20 s on 16 vCPUs (AMD EPYC).", "Together these used 23 vCPU-minutes."]}}